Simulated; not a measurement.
{"material": "amorphous SiO₂/largely crystalline HfO₂ with an oxide layer of 75% Th and 25% Al", "family": "dipole layers between amorphous silica and largely crystalline hafnia", "design": {"dopant": "Th", "codopant": "Al", "share": 25}, "added_cations_1e14_per_cm2": {"Al": 1.81, "Th": 5.44}, "method": "Learned potentials made this structure. NEP89 quenched the two films, and PET-MAD relaxed them, and then, with every mass set to 25 u, melted the middle of the stack at 5000 K, held it at 3200 K for 4.5 ps, cooled it to 1400 K in 9 ps and then to 100 K, and relaxed it. r²SCAN at 500 eV (PAW, Γ point, dipole correction) then relaxed it for up to 12 steps, towards 0.12 eV/Å. Atoms tagged 0 stayed where the potentials put them, and those tagged 2 moved as one body. The undoped stacks' and crystalline oxides' values were calculated beforehand in the DFT code, with the same PAW files. A threshold shift is the vacuum step of a blank, which is the same stack with a layer of HfO₂, less this stack's.", "check_against_measurements": "This method missed its check: for six elements, differences between mean shifts were 0.32 V off, where 0.25 was allowed and predicting no change gives 0.44. That supports a large change's direction, and not its size. The other quantities are unchecked. Measured with Al alone, in other stacks: +40 mV for each 10¹⁴/cm² (Suarez-Segovia et al., IEEE Electron Device Letters), and +0.12 V for 0.56 nm of its oxide (Zheng et al., IEEE Transactions on Electron Devices, 2022). No measured shift was compared for Th.", "limits": "There is no silicon channel, gate metal or fixed charge, and the layer was put at the interface by hand. The potentials have no explicit long-range electrostatics. PET-MAD's energies favour large dipoles more than r²SCAN's do, so it probably exaggerates differences between layers. The slab's free faces can set its gap. The melt's height is fixed by an assumed volume for each oxide, which the added thickness mostly repeats.", "note": "This is one small glass. Its step scatters from glass to glass by 0.6 to 1.2 V, depending on the layer, so only the mean of many is a prediction. A state's shares are as the DFT code divides it among the atoms, and another division would give other shares.", "zero_of_the_shifts": "The blank only adds HfO₂ to HfO₂, which should shift nothing, yet its vacuum step lies 0.26 ± 0.05 V from that of the stack with no layer, for an unknown cause. So the zero of these shifts is unsure by about that much, and those from the blank were mostly more negative than the measured ones. This layer's mean shift is negative from the blank and positive from the stack with no layer, so the calculation doesn't show which way it moves a threshold.", "threshold_shift_of_all_cells_V": {"mean": -0.252, "standard_error": 0.064, "cells": 127, "mean_from_the_stack_with_no_layer": 0.019}, "r2SCAN": {"vacuum_step_hafnia_less_silica_eV": -1.674, "slab_gap_eV": 4.172, "highest_filled_state_shares": {"O": 0.92, "Si": 0.01, "Hf": 0.01, "Th": 0.05, "Al": 0.0}, "lowest_empty_state_shares": {"O": 0.4, "Si": 0.0, "Hf": 0.59, "Th": 0.02, "Al": 0.0}, "threshold_shift_V": -0.016, "largest_force_left_eV_per_angstrom": 0.118, "dopants": {"Al": {"effective_coordination_number": 4.4, "oxygen_bond_angstrom": 1.823, "share_of_its_oxygens_on_Si": 0.11, "share_of_its_oxygens_on_Hf": 0.67}, "Th": {"effective_coordination_number": 4.96, "oxygen_bond_angstrom": 2.288, "share_of_its_oxygens_on_Si": 0.48, "share_of_its_oxygens_on_Hf": 0.59}}, "Si_O_Si_bridges": 40, "oxygens_on_one_Si": 16, "O_O_bonds": 0}, "structure_from_the_learned_potentials": {"cell_angstrom": [10.5, 10.5, 29.0], "elements": "O O O O O O O O O Si O O Si Si O Si Si Si O O O O O O O Si O O O O O Si O O O O O O O O O O Si Si Si O Si O O O Si O O O Si Si O O Si Si Si O Si O Si Si O O Si O Si Si O Hf O O O O O O O Hf Hf O O O Hf Hf O Hf O O O Hf Hf O Hf O O O Hf O O O O O O Hf O O O O Hf O O Hf O Hf Hf O O O O Hf O Hf O O O O O Hf O Hf Hf O Hf Hf O Hf O Hf O O O O Th O O Th O Th Th O O O O O Th O Al O O Th O O Al", "tags": "10010001001010111010110111011000110111100011001000000010111011111011000022212112122111212112221111111212121121222111112212211211122222122122212211111111111111111111111", "positions_angstrom": [[1.074, 0.576, 9.99], [7.977, 2.748, 6.709], [0.426, 9.484, 7.291], [2.015, 8.673, 17.656], [2.584, 2.646, 5.582], [4.185, 0.449, 6.043], [9.515, 9.741, 5.105], [1.708, 5.756, 9.784], [2.039, 4.202, 7.608], [7.746, 1.691, 7.905], [9.746, 9.283, 9.572], [6.371, 1.012, 7.448], [2.438, 1.094, 9.321], [0.568, 9.525, 5.665], [6.522, 8.297, 12.281], [5.321, 5.103, 9.549], [1.344, 5.297, 11.291], [9.56, 9.828, 8.079], [6.487, 10.358, 10.069], [1.297, 8.131, 5.168], [8.548, 6.045, 10.025], [2.656, 2.573, 9.946], [8.597, 4.931, 5.468], [4.664, 8.508, 10.351], [7.518, 2.119, 9.477], [3.741, 1.348, 13.678], [0.085, 3.268, 6.08], [7.844, 4.39, 12.014], [5.74, 6.23, 10.632], [8.351, 9.051, 7.324], [9.152, 0.88, 7.909], [5.559, 10.349, 6.701], [6.814, 1.336, 12.18], [10.372, 4.643, 11.348], [2.138, 6.81, 7.343], [3.819, 0.313, 9.646], [9.171, 6.552, 12.664], [4.874, 3.833, 10.516], [6.999, 4.009, 18.064], [9.245, 4.48, 8.052], [2.243, 1.184, 7.734], [7.773, 6.522, 7.419], [1.584, 1.128, 15.455], [10.341, 10.292, 10.711], [9.147, 3.828, 6.543], [1.614, 5.299, 5.285], [3.513, 3.194, 11.139], [8.038, 7.598, 5.082], [1.598, 0.23, 5.332], [6.657, 4.666, 8.678], [1.607, 3.85, 6.09], [4.051, 5.562, 8.601], [10.165, 6.702, 6.448], [6.602, 9.758, 5.561], [7.46, 1.024, 10.707], [1.216, 6.734, 6.008], [0.552, 6.94, 18.533], [7.552, 3.811, 15.164], [5.07, 9.782, 9.494], [2.69, 1.112, 6.164], [5.31, 7.561, 11.49], [0.432, 9.562, 11.981], [8.932, 5.46, 11.504], [2.136, 1.394, 13.941], [9.909, 5.881, 18.078], [8.066, 5.465, 8.599], [2.528, 4.284, 11.842], [9.02, 0.687, 11.045], [8.619, 6.443, 6.046], [5.19, 9.317, 7.933], [2.451, 5.576, 8.356], [8.099, 9.102, 5.712], [5.535, 3.94, 22.101], [4.066, 7.441, 23.488], [2.77, 2.194, 23.863], [6.13, 7.615, 18.46], [5.212, 9.19, 23.914], [8.651, 6.904, 18.145], [9.399, 2.152, 19.552], [8.065, 3.942, 21.911], [7.678, 1.073, 15.114], [6.652, 5.69, 22.392], [1.401, 2.193, 22.388], [1.576, 2.336, 20.243], [9.928, 8.052, 15.768], [2.905, 0.548, 16.236], [1.402, 9.192, 22.386], [7.774, 7.647, 19.779], [10.463, 2.19, 23.915], [2.562, 0.46, 19.602], [10.088, 5.323, 16.598], [2.771, 9.195, 23.861], [2.769, 5.696, 23.862], [4.065, 0.44, 23.491], [8.024, 3.746, 19.806], [7.108, 5.686, 20.153], [2.274, 7.387, 19.424], [4.153, 10.002, 18.731], [1.919, 4.218, 18.024], [5.805, 1.387, 17.256], [2.905, 3.952, 19.808], [2.815, 7.442, 21.904], [1.836, 5.643, 20.323], [5.21, 5.69, 23.913], [4.021, 2.141, 12.264], [8.02, 5.693, 23.867], [4.34, 10.355, 13.689], [3.187, 6.053, 13.742], [0.285, 3.943, 22.102], [3.957, 6.474, 15.612], [0.286, 7.443, 22.1], [10.464, 9.192, 23.914], [9.316, 7.442, 23.494], [8.784, 9.751, 13.716], [1.989, 4.958, 15.186], [7.5, 2.468, 16.588], [5.758, 9.261, 16.109], [0.448, 2.7, 18.242], [4.064, 3.94, 23.492], [8.066, 0.442, 21.909], [1.744, 9.19, 20.253], [8.022, 2.194, 23.868], [8.067, 7.441, 21.909], [4.105, 2.211, 16.878], [3.587, 2.151, 18.82], [6.653, 2.192, 22.393], [2.185, 7.998, 14.438], [6.972, 2.079, 20.278], [0.971, 0.714, 18.337], [2.815, 0.442, 21.905], [5.537, 0.442, 22.101], [9.318, 0.441, 23.492], [0.287, 0.442, 22.097], [1.4, 5.694, 22.388], [5.572, 5.558, 18.35], [5.212, 2.191, 23.918], [6.653, 9.192, 22.391], [5.991, 9.758, 18.039], [5.539, 7.441, 22.1], [9.315, 3.941, 23.495], [8.021, 9.194, 23.866], [8.385, 0.44, 19.884], [2.813, 3.942, 21.907], [10.462, 5.692, 23.916], [7.919, 0.073, 17.955], [1.347, 2.534, 16.218], [6.561, 9.85, 13.808], [9.433, 2.644, 16.884], [9.789, 4.584, 19.063], [10.337, 4.063, 14.907], [4.597, 2.215, 14.785], [10.298, 9.115, 17.515], [6.332, 3.481, 13.262], [4.186, 7.29, 12.589], [4.709, 4.779, 13.472], [9.305, 9.097, 19.731], [0.268, 0.163, 15.45], [4.451, 4.214, 17.004], [3.499, 8.622, 16.013], [4.673, 4.792, 19.821], [9.318, 0.743, 14.464], [6.775, 9.43, 20.162], [9.926, 2.268, 13.925], [0.028, 8.119, 13.582], [1.452, 6.366, 12.501], [3.546, 6.479, 18.084], [2.987, 5.263, 16.699]]}, "structure_after_r2SCAN": {"cell_angstrom": [10.5, 10.5, 29.0], "elements": "O O O O O O O O O Si O O Si Si O Si Si Si O O O O O O O Si O O O O O Si O O O O O O O O O O Si Si Si O Si O O O Si O O O Si Si O O Si Si Si O Si O Si Si O O Si O Si Si O Hf O O O O O O O Hf Hf O O O Hf Hf O Hf O O O Hf Hf O Hf O O O Hf O O O O O O Hf O O O O Hf O O Hf O Hf Hf O O O O Hf O Hf O O O O O Hf O Hf Hf O Hf Hf O Hf O Hf O O O O Th O O Th O Th Th O O O O O Th O Al O O Th O O Al", "tags": "10010001001010111010110111011000110111100011001000000010111011111011000022212112122111212112221111111212121121222111112212211211122222122122212211111111111111111111111", "positions_angstrom": [[1.117, 0.505, 10.0], [7.977, 2.748, 6.709], [0.426, 9.484, 7.291], [1.82, 8.768, 17.398], [2.584, 2.646, 5.582], [4.185, 0.449, 6.043], [9.515, 9.741, 5.105], [1.65, 5.763, 9.736], [2.039, 4.202, 7.608], [7.746, 1.691, 7.905], [9.732, 9.269, 9.566], [6.371, 1.012, 7.448], [2.45, 1.067, 9.31], [0.568, 9.525, 5.665], [6.459, 8.16, 12.336], [5.315, 5.09, 9.536], [1.25, 5.22, 11.19], [9.56, 9.828, 8.079], [6.542, 10.317, 10.036], [1.297, 8.131, 5.168], [8.543, 6.014, 10.058], [2.591, 2.578, 9.877], [8.597, 4.931, 5.468], [4.683, 8.519, 10.342], [7.501, 2.125, 9.465], [3.618, 1.309, 13.531], [0.085, 3.268, 6.08], [7.751, 4.09, 11.712], [5.683, 6.193, 10.655], [8.351, 9.051, 7.324], [9.152, 0.88, 7.909], [5.559, 10.349, 6.701], [6.765, 1.299, 12.119], [10.339, 4.446, 11.186], [2.138, 6.81, 7.343], [3.866, 0.35, 9.64], [9.101, 6.006, 12.833], [4.843, 3.802, 10.467], [6.82, 4.093, 17.811], [9.245, 4.48, 8.052], [2.243, 1.184, 7.734], [7.773, 6.522, 7.419], [1.403, 1.231, 15.236], [10.348, 10.268, 10.704], [9.147, 3.828, 6.543], [1.614, 5.299, 5.285], [3.461, 3.185, 11.053], [8.038, 7.598, 5.082], [1.598, 0.23, 5.332], [6.657, 4.666, 8.678], [1.607, 3.85, 6.09], [4.051, 5.562, 8.601], [10.165, 6.702, 6.448], [6.602, 9.758, 5.561], [7.476, 1.015, 10.675], [1.216, 6.734, 6.008], [0.327, 7.046, 18.269], [7.405, 3.77, 14.95], [5.096, 9.789, 9.486], [2.69, 1.112, 6.164], [5.233, 7.529, 11.491], [0.385, 9.488, 11.967], [8.876, 5.18, 11.441], [2.013, 1.456, 13.734], [9.687, 5.988, 17.804], [8.066, 5.465, 8.599], [2.478, 4.276, 11.762], [9.046, 0.715, 11.001], [8.619, 6.443, 6.046], [5.19, 9.317, 7.933], [2.451, 5.576, 8.356], [8.099, 9.102, 5.712], [5.344, 4.074, 21.86], [3.875, 7.574, 23.247], [2.579, 2.327, 23.622], [5.902, 7.714, 18.262], [5.021, 9.324, 23.672], [8.412, 6.98, 17.928], [9.211, 2.284, 19.342], [7.874, 4.075, 21.67], [7.587, 1.04, 14.958], [6.461, 5.824, 22.15], [1.21, 2.327, 22.147], [1.383, 2.466, 20.016], [9.565, 8.216, 15.58], [2.714, 0.631, 16.031], [1.212, 9.326, 22.145], [7.541, 7.749, 19.53], [10.272, 2.324, 23.674], [2.343, 0.579, 19.371], [9.846, 5.449, 16.319], [2.58, 9.328, 23.62], [2.578, 5.83, 23.621], [3.874, 0.574, 23.25], [7.828, 3.875, 19.56], [6.906, 5.794, 19.935], [2.057, 7.51, 19.143], [3.93, 10.094, 18.514], [1.712, 4.344, 17.791], [5.576, 1.476, 17.082], [2.701, 4.086, 19.567], [2.624, 7.576, 21.662], [1.642, 5.778, 20.088], [5.019, 5.823, 23.672], [3.974, 2.085, 12.125], [7.829, 5.827, 23.626], [4.144, 10.289, 13.582], [3.026, 6.01, 13.584], [0.094, 4.076, 21.86], [3.76, 6.558, 15.419], [0.095, 7.576, 21.859], [10.273, 9.326, 23.672], [9.125, 7.575, 23.252], [8.661, 9.766, 13.468], [1.78, 5.017, 14.989], [7.34, 2.456, 16.416], [5.567, 9.315, 15.945], [0.249, 2.819, 17.991], [3.873, 4.073, 23.25], [7.875, 0.575, 21.668], [1.52, 9.305, 20.012], [7.831, 2.327, 23.627], [7.876, 7.574, 21.668], [3.888, 2.31, 16.662], [3.363, 2.252, 18.588], [6.462, 2.326, 22.152], [1.85, 8.009, 14.295], [6.777, 2.204, 20.036], [0.747, 0.814, 18.125], [2.624, 0.576, 21.664], [5.346, 0.576, 21.86], [9.127, 0.574, 23.251], [0.096, 0.575, 21.856], [1.21, 5.827, 22.146], [5.37, 5.64, 18.089], [5.021, 2.324, 23.677], [6.462, 9.325, 22.15], [5.774, 9.9, 17.859], [5.348, 7.574, 21.859], [9.124, 4.075, 23.254], [7.83, 9.328, 23.625], [8.195, 0.589, 19.651], [2.622, 4.076, 21.666], [10.272, 5.826, 23.675], [7.71, 0.288, 17.72], [1.19, 2.629, 16.002], [6.448, 9.856, 13.741], [9.259, 2.71, 16.664], [9.59, 4.686, 18.787], [10.059, 4.171, 14.602], [4.511, 2.173, 14.602], [10.105, 9.247, 17.316], [6.174, 3.445, 13.081], [4.013, 7.328, 12.503], [4.561, 4.773, 13.334], [9.069, 9.224, 19.462], [0.116, 0.234, 15.241], [4.237, 4.3, 16.766], [3.287, 8.741, 15.712], [4.516, 4.819, 19.555], [9.196, 0.76, 14.209], [6.566, 9.575, 19.92], [9.795, 2.283, 13.691], [-0.232, 8.006, 13.469], [1.265, 6.312, 12.366], [3.342, 6.535, 17.893], [2.761, 5.347, 16.492]]}, "run_times": ["melt and quench of 2 cells with the learned potential PET-MAD, 64 runs (167 atoms): 3,600 to 5,682 s each on 4 vCPUs (AMD EPYC).", "r²SCAN relaxation, 127 runs (167 atoms): 162 to 1,112 s each on 16 vCPUs (AMD EPYC, Intel Xeon).", "HSE06 single point, 4 runs (167 atoms): 688 to 862 s each on 16 vCPUs (AMD EPYC, Intel Xeon)."]}